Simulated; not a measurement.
{"formula": "CoO", "space_group": "Fm-3m", "property": "relaxed structure and ground state", "method": {"name": "BEEF-vdW", "program": "VASP 6.6.1", "in_general": "The crystal is relaxed with density functional theory in VASP, a plane-wave PAW code, using BEEF-vdW, a nonlocal van der Waals functional that was trained on molecules, solids and surfaces, with spin. DFT starts from a learned potential's guess (PET-MAD or PET-OMat) where that lies near the starting structure, and from the starting structure too where the guess goes far. A few collinear magnetic orders are tried wherever a moment survives, and the relaxation keeps the starting symmetry unless such an order lowers it. All this is at 0 K, for perfectly ordered crystals, without zero-point energy, spin–orbit coupling or a Hubbard U. VASP gives the energies, forces and stresses, and our own optimiser moves the atoms and the cell, with the stress corrected for the finite cutoff.", "caveats": ["The ground state's runs didn't search the filling of the open d or f shell, so a state of lower energy, perhaps with a gap, may have been missed."]}, "structure": {"cell": {"a": 4.285}, "sites": [["Co", "4a", 0, 0, 0], ["O", "4b", 0.5, 0.5, 0.5]], "relaxed_in": "BEEF-vdW", "starting_structure": "a measured one from the Crystallography Open Database", "before_relaxation": {"space_group": "Fm-3m", "cell": {"a": 4.263}, "sites": [["Co", "4a", 0, 0, 0], ["O", "4b", 0.5, 0.5, 0.5]]}}, "values": {"volume_Å3_per_atom": 9.84, "density_g_per_cm3": 6.32, "formation_energy_eV_per_atom": -0.642, "band_gap_eV": 0.07, "least_direct_gap_eV": 0.55, "magnetic_order": "antiferromagnetic", "net_spin_moment_μB_per_formula_unit": 0.0, "largest_atomic_spin_moment_μB": 2.42}, "measured": ["Measured at an unlisted temperature: a = 4.263 Å (Sasaki et al., Proceedings of the Japan Academy Series B, 1979; COD 1533087). The relaxed volume is 1.6% larger."], "notes_on_the_results": {"notes": ["Relaxed CoO: space group Fm-3m, 2 atoms in the primitive cell, 9.84 Å³ per atom, 6.32 g/cm³", "Neighbours: Co has 6 O at 2.14 Å [CoO₆ octahedron]. O has 6 Co at 2.14 Å. The shortest Co–Co distance is 3.03 Å.", "Formation energy: −0.642 eV per atom, from ferromagnetic hcp Co (space group P6_3/mmc) and O₂ molecules.", "Magnetism: antiferromagnetic, with no net moment. Spins are opposed in half of the Co–Co pairs at 3.03 Å and in all at 4.29 Å. The spins form alternating (111) layers, 2.5 Å apart. The pairs that O bridges at over 140° are Co–O–Co at 4.29 Å (180°), all opposed. The moments within atomic spheres, whose radii are about 0.4 of each atom's shortest bond and so grow with it, are Co ±2.42 μB.", "This is the lowest state found from 15 collinear starts. On the structure to which parallel spins first relaxed, rougher runs with fewer k-points give the states these energies in meV per Co, by the share of Co–Co pairs that are opposed: this order (half at 3.03 Å and all at 4.28 Å), −169; 1/3 at 3.03 Å and 1/3 at 4.28 Å, −6.8; parallel, 0; 2/3 at 3.03 Å and 1/3 at 4.28 Å, +8.5. With each relaxed and with the full k-points, this state lies 137 meV per Co below parallel spins. The list leaves out further states, from +57 up.", "Parallel spins gain 31 meV per Co on leaving the crystal's symmetry, under which the electrons share a degenerate level's orbitals equally. That comes from filling some of those orbitals rather than others, together with the distortion, and mostly from the filling if the atoms hardly move. The comparison of the orders allows for it.", "This order strains the crystal by up to 0.6%, which is averaged out in the structure above.", "Band gap (BEEF-vdW): 0.07 eV, indirect. The least direct gap is 0.55 eV. That is in the zone of the magnetic cell, which is twice as large as the crystal's primitive cell and folds its bands."]}, "run_times": {"this_calculation": ["VASP, BEEF-vdW single point, 21 runs: from 14 s (2 atoms, 9×9×9 k-mesh, light settings) to 4.8 min (4 atoms, 108 k-points, spin-polarised, light settings) on 16 vCPUs, summing to 22 min.", "The learned potential PET-OMat, finite-difference Hessian to precondition DFT's relaxation, 7 runs: from 6 s to 11 s (both of those: 2 atoms) on 4 vCPUs (AMD EPYC), summing to 59 s.", "VASP, BEEF-vdW relaxation, 7 runs (spin-polarised): from 41 s (2 atoms, 13×13×13 k-mesh, 2 steps) to 70 min (4 atoms, 2,601 k-points, 9 steps) on 16 vCPUs, summing to 2.8 h.", "VASP, BEEF-vdW single point with band energies (4 atoms, 500 k-points, bands at 335 k-points, spin-polarised): 2.5 min on 16 vCPUs (AMD EPYC).", "Together these used 51 vCPU-hours."]}}